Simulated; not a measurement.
{"material": "Fm-3m Al(100) on Cmc2₁ MoP₂(010)", "family": "joints between two conductors", "design": {"substrate": "MoP2", "film": "Al", "fit": 1}, "method": "One abrupt interface between two stoichiometric slabs in vacuum, at 0 K, with the film strained to the substrate. Indices are on the axes of each space group's standard setting. Each crystal was relaxed beforehand in r²SCAN+rVV10 in VASP. The learned potential PET-MAD ranked its faces and endings, and with D3 chose the arrangement, and but for magnetic metals and some other magnets set the film's thinning and inner displacements and each slab's far face, which DFT holds as they are. r²SCAN+rVV10 in our DFT code (PAW, 480 eV, dipole correction) relaxed up to 6 Å on each side of the interface, and the same atoms of each slab alone, for up to three pairs of endings. The values are those of the pair with the highest work of separation less the cost of its two cuts, which is the potential's less what the bare slabs gain in DFT.", "check_against_measurements": {"summary": "The works were compared with published values for 30 pairs. The 6 pairs of solid elements, whose values rest on estimated surface energies, were 0.27 J/m² off (root mean square), but the 24 of a metal on a carbide, nitride or boride, mostly measured as liquid drops and then raised by 28% (the median by which the solid metals' calculated surface energies exceed their liquids' measured surface tensions), were 1.3 J/m² too high on average, and their differences hardly beat predicting none (1.15 against 1.26 J/m²). The work functions of 41 faces, nearly all of elements, were 0.31 eV off, and 0.11 eV too low on average. Works between other compounds, and the distance, are unchecked. About a fifth of the library was added after this comparison: most of its magnets, ordered alloys and semimetals, every crystal of over 24 atoms, and those with Pr, Nd or a noble gas.", "properties": {"work of separation": {"bar": "missed, with an error in a change of 1.18 J/m², against a bar of 0.45 and 1.44 for predicting no change", "least_change_taken_as_resolved": "1.45 J/m²"}, "contact potential": {"bar": "missed, with an error in a change of 0.41 eV, against a bar of 0.30 and 0.82 for predicting no change", "least_change_taken_as_resolved": "0.45 eV"}}}, "warnings": ["Nothing tests how far the two crystals would react in time, or whether this interface could be grown. Other faces, endings or oxygen contents can give very different values."], "caution": "Some of these results are doubtful; see the notes after them.", "substrate": {"formula": "MoP2", "space_group": "Cmc2_1", "lattice_lengths_A": [3.156, 11.183, 4.99], "face": "(010)", "cells_in_the_ending": 1, "outer_planes_before_relaxing": "P, MoP at 1.3 Å", "on_the_relaxed_bare_face": "each element's outermost atom lies at a depth of 0.0 Å for P and 1.3 Å for Mo", "bare_work_function_eV": 4.92}, "film": {"formula": "Al", "space_group": "Fm-3m", "lattice_lengths_A": [3.978, 3.978, 3.978], "face": "(100)", "cells_in_the_ending": 1, "outer_planes_before_relaxing": "Al, Al at 2.0 Å", "note": "The lattice lengths are the unstrained crystal's, and the bare levels the strained film's.", "bare_work_function_eV": 4.28}, "fit": "16 cells of Al(100) on 8 of MoP₂(010), with [010] along [20-1], in 126.0 Å² and 240 atoms; the film is strained by +1.5% and −1.9% in the plane and +0.5% along its normal", "values": {"work_of_separation_J_per_m2": 1.6, "shortest_distance_across_A": 2.36, "contact_potential_eV": -0.64}, "standard_errors": {}, "definitions": {"work_of_separation_J_per_m2": "The energy to part the interface into two relaxed slabs, with the film still strained.", "shortest_distance_across_A": "The shortest distance between an atom of the substrate and one of the film.", "contact_potential_eV": "The film's work function less the substrate's, on the bare faces that join."}, "search": ["the learned potential PET-MAD, with D3's dispersion, relaxed 32 placings, and has a work of separation of 1.85 J/m² for this one", "MoP₂ ends, before relaxing and in one cell of its face, in P, MoP at 1.3 Å"], "other_endings": [], "bonding": "shortest distance across 2.36 Å (Al–P, the film's atom first); contacts within 1.17 times their covalent radii and 0.7 Å of both atoms' shortest: Al–P 12.7 per nm² at 2.36–2.63 Å, Al–Mo 7.9 per nm² at 2.76–3.17 Å", "structure": {"cell_A": [[6.311, 4.99, 0.0], [-12.623, 9.98, 0.0], [0.0, 0.0, 40.96]], "symbols": "P Mo P P Mo P P Mo P P Mo P P Mo P P Mo P P Mo P P Mo P P Mo P P Mo P P Mo P P Mo P P Mo P P Mo P P Mo P P Mo P P Mo P P Mo P P Mo P P Mo P P Mo P P Mo P P Mo P P Mo P P Mo P P Mo P P Mo P P Mo P P Mo P P Mo P P Mo P P Mo P P Mo P P Mo P P Mo P P Mo P P Mo P P Mo P P Mo P P Mo P P Mo P P Mo P P Mo P P Mo P P Mo P P Mo P P Mo P P Mo P Al Al Al Al Al Al Al Al Al Al Al Al Al Al Al Al Al Al Al Al Al Al Al Al Al Al Al Al Al Al Al Al Al Al Al Al Al Al Al Al Al Al Al Al Al Al Al Al Al Al Al Al Al Al Al Al Al Al Al Al Al Al Al Al Al Al Al Al Al Al Al Al Al Al Al Al Al Al Al Al Al Al Al Al Al Al Al Al Al Al Al Al Al Al Al Al", "substrate_atoms": 144, "positions_from_the_learned_potential_A": [[-7.9, 13.57, 6.74], [3.15, 4.97, 8.09], [-7.89, 11.89, 8.14], [4.73, 4.4, 9.82], [-9.47, 12.47, 10.05], [-7.9, 10.99, 11.26], [3.16, 3.48, 12.35], [4.73, 4.99, 13.55], [-9.47, 11.88, 13.82], [-6.31, 14.38, 15.37], [-7.89, 12.48, 15.64], [-9.47, 10.96, 16.83], [-7.9, 13.47, 17.9], [3.15, 4.98, 19.12], [-7.9, 11.85, 19.33], [4.72, 4.31, 20.95], [-6.33, 12.43, 21.11], [-7.95, 11.06, 22.41], [-4.74, 8.58, 6.74], [-6.31, 9.96, 8.09], [-4.74, 6.9, 8.14], [-4.74, 9.39, 9.82], [-6.32, 7.48, 10.05], [-4.74, 6.0, 11.26], [-6.31, 8.47, 12.35], [-4.73, 9.98, 13.55], [-6.31, 6.89, 13.82], [-3.16, 9.39, 15.37], [-4.73, 7.48, 15.64], [-6.31, 5.97, 16.83], [-4.73, 8.49, 17.92], [-6.31, 9.97, 19.13], [-4.73, 6.91, 19.37], [-4.72, 9.39, 20.98], [-3.15, 7.52, 21.15], [-4.71, 6.07, 22.32], [-4.74, 13.57, 6.74], [-6.31, 14.95, 8.09], [-4.74, 11.89, 8.14], [-11.05, 9.39, 9.82], [-6.32, 12.47, 10.05], [-4.74, 10.99, 11.26], [-6.31, 13.46, 12.35], [-11.04, 9.98, 13.55], [-6.31, 11.88, 13.82], [-9.47, 9.39, 15.37], [-4.73, 12.48, 15.64], [-6.31, 10.96, 16.83], [-4.74, 13.46, 17.91], [-6.32, 14.95, 19.11], [-4.71, 11.87, 19.36], [-11.07, 9.31, 20.95], [-3.15, 12.46, 21.15], [-4.81, 11.04, 22.47], [-1.58, 8.58, 6.74], [-3.16, 9.96, 8.09], [-1.58, 6.9, 8.14], [-1.58, 9.39, 9.82], [-3.16, 7.48, 10.05], [-1.58, 6.0, 11.26], [-3.16, 8.47, 12.35], [-1.58, 9.98, 13.55], [-3.16, 6.89, 13.82], [-0.0, 9.39, 15.37], [-1.58, 7.48, 15.64], [-3.16, 5.97, 16.83], [-1.57, 8.49, 17.92], [-3.14, 9.98, 19.14], [-1.57, 6.9, 19.37], [-1.56, 9.35, 20.98], [0.01, 7.49, 21.17], [-1.59, 6.1, 22.38], [-7.9, 8.58, 6.74], [-9.47, 9.96, 8.09], [-7.89, 6.9, 8.14], [-7.89, 9.39, 9.82], [-3.16, 12.47, 10.05], [-1.58, 10.99, 11.26], [-9.47, 8.47, 12.35], [-7.89, 9.98, 13.55], [-3.16, 11.88, 13.82], [-6.31, 9.39, 15.37], [-7.89, 7.48, 15.64], [-3.16, 10.96, 16.83], [-7.89, 8.48, 17.92], [-9.48, 9.96, 19.12], [-7.88, 6.9, 19.38], [-7.91, 9.36, 20.96], [-6.29, 7.52, 21.15], [-1.54, 11.04, 22.34], [1.57, 3.59, 6.74], [-0.0, 4.97, 8.09], [1.57, 1.91, 8.14], [1.57, 4.4, 9.82], [-0.0, 2.49, 10.05], [-11.05, 10.99, 11.26], [0.0, 3.48, 12.35], [1.58, 4.99, 13.55], [0.0, 1.9, 13.82], [3.16, 4.4, 15.37], [1.58, 2.49, 15.64], [0.0, 0.98, 16.83], [1.57, 3.49, 17.91], [0.01, 4.99, 19.13], [1.55, 1.87, 19.33], [1.59, 4.35, 20.97], [-9.49, 12.43, 21.09], [-11.05, 11.02, 22.32], [1.57, 8.58, 6.74], [-0.0, 9.96, 8.09], [1.57, 6.9, 8.14], [-4.74, 4.4, 9.82], [-0.0, 7.48, 10.05], [1.57, 6.0, 11.26], [0.0, 8.47, 12.35], [-4.73, 4.99, 13.55], [0.0, 6.89, 13.82], [-3.16, 4.4, 15.37], [1.58, 7.48, 15.64], [0.0, 5.97, 16.83], [1.57, 8.49, 17.92], [-6.3, 4.99, 19.13], [1.57, 6.88, 19.37], [-4.73, 4.36, 20.97], [-3.14, 2.49, 21.16], [1.6, 6.05, 22.35], [-1.58, 3.59, 6.74], [-3.16, 4.97, 8.09], [-1.58, 1.91, 8.14], [-1.58, 4.4, 9.82], [3.15, 7.48, 10.05], [4.73, 6.0, 11.26], [-3.16, 3.48, 12.35], [-1.58, 4.99, 13.55], [3.16, 6.89, 13.82], [-0.0, 4.4, 15.37], [-1.58, 2.49, 15.64], [3.16, 5.97, 16.83], [-1.59, 3.49, 17.92], [-3.16, 4.99, 19.13], [-1.59, 1.88, 19.35], [-1.58, 4.4, 20.92], [-0.02, 2.48, 21.15], [4.73, 5.99, 22.31], [-7.36, 7.81, 34.22], [-8.55, 9.37, 32.19], [-7.36, 7.81, 30.17], [-8.56, 9.37, 28.12], [-7.41, 7.81, 26.06], [-8.57, 9.37, 24.1], [-4.6, 7.5, 34.22], [-5.79, 9.06, 32.19], [-4.6, 7.5, 30.17], [-5.83, 9.06, 28.09], [-4.64, 7.51, 26.05], [-5.82, 9.04, 23.94], [-4.21, 10.31, 34.22], [-5.39, 11.87, 32.19], [-4.21, 10.31, 30.17], [-5.35, 11.8, 28.17], [-4.21, 10.27, 26.06], [-6.38, 12.48, 23.85], [-1.45, 9.99, 34.22], [-2.63, 11.56, 32.19], [-1.44, 10.0, 30.17], [-2.61, 11.53, 28.14], [-1.49, 9.99, 26.08], [-3.06, 11.73, 24.04], [-5.0, 4.69, 34.22], [-6.18, 6.25, 32.19], [-4.99, 4.7, 30.17], [-6.18, 6.26, 28.12], [-5.04, 4.68, 26.13], [-6.29, 6.26, 24.16], [-2.24, 4.38, 34.22], [-3.42, 5.94, 32.19], [-2.23, 4.38, 30.17], [-3.42, 5.95, 28.11], [-2.24, 4.3, 26.16], [-3.39, 5.79, 24.28], [0.53, 4.07, 34.22], [-0.66, 5.63, 32.19], [0.53, 4.07, 30.17], [-0.67, 5.67, 28.17], [0.55, 4.03, 26.37], [-0.55, 5.55, 24.48], [-1.84, 7.19, 34.22], [-3.02, 8.75, 32.19], [-1.84, 7.19, 30.17], [-3.08, 8.76, 28.12], [-1.88, 7.23, 26.13], [-3.07, 8.64, 23.95], [0.92, 6.88, 34.22], [-0.26, 8.44, 32.19], [0.92, 6.88, 30.17], [-0.32, 8.48, 28.15], [0.91, 6.93, 26.22], [-0.33, 8.41, 24.03], [3.68, 6.56, 34.22], [-3.81, 3.14, 32.19], [3.68, 6.57, 30.17], [-3.84, 3.16, 28.18], [3.67, 6.61, 26.15], [2.3, 8.01, 24.09], [0.13, 1.26, 34.22], [-1.05, 2.82, 32.19], [0.13, 1.26, 30.17], [-1.08, 2.82, 28.19], [0.12, 1.34, 26.18], [-1.65, 3.5, 23.23], [-9.73, 10.93, 34.22], [1.71, 2.51, 32.19], [-9.73, 10.93, 30.17], [1.73, 2.47, 28.22], [-9.65, 10.99, 26.12], [0.75, 2.83, 23.94], [3.29, 3.76, 34.22], [2.1, 5.32, 32.19], [3.29, 3.76, 30.17], [2.12, 5.36, 28.2], [3.34, 3.72, 26.39], [2.13, 5.12, 24.46], [-6.57, 13.43, 34.22], [4.86, 5.01, 32.19], [-6.57, 13.43, 30.17], [4.88, 5.04, 28.2], [-6.54, 13.39, 26.34], [4.9, 4.92, 24.42], [-10.12, 8.12, 34.22], [-11.31, 9.68, 32.19], [-10.12, 8.13, 30.17], [-11.29, 9.71, 28.16], [-10.14, 8.09, 26.2], [-11.26, 9.77, 24.36], [-6.97, 10.62, 34.22], [-8.15, 12.18, 32.19], [-6.97, 10.62, 30.17], [-8.1, 12.11, 28.2], [-6.91, 10.65, 26.01], [3.41, 2.74, 23.86]], "relaxed_positions_A": [[-7.9, 13.57, 6.74], [3.15, 4.97, 8.09], [-7.89, 11.89, 8.14], [4.73, 4.4, 9.82], [-9.47, 12.47, 10.05], [-7.9, 10.99, 11.26], [3.16, 3.48, 12.35], [4.73, 4.99, 13.55], [-9.47, 11.88, 13.82], [-6.31, 14.38, 15.37], [-7.89, 12.48, 15.64], [-9.47, 10.96, 16.83], [-7.89, 13.46, 17.92], [3.16, 4.98, 19.15], [-7.89, 11.86, 19.36], [4.73, 4.35, 20.96], [-6.31, 12.45, 21.15], [-7.93, 11.03, 22.38], [-4.74, 8.58, 6.74], [-6.31, 9.96, 8.09], [-4.74, 6.9, 8.14], [-4.74, 9.39, 9.82], [-6.32, 7.48, 10.05], [-4.74, 6.0, 11.26], [-6.31, 8.47, 12.35], [-4.73, 9.98, 13.55], [-6.31, 6.89, 13.82], [-3.16, 9.39, 15.37], [-4.73, 7.48, 15.64], [-6.31, 5.97, 16.83], [-4.72, 8.49, 17.93], [-6.3, 9.97, 19.16], [-4.73, 6.91, 19.4], [-4.71, 9.41, 21.01], [-3.14, 7.52, 21.18], [-4.7, 6.04, 22.33], [-4.74, 13.57, 6.74], [-6.31, 14.95, 8.09], [-4.74, 11.89, 8.14], [-11.05, 9.39, 9.82], [-6.32, 12.47, 10.05], [-4.74, 10.99, 11.26], [-6.31, 13.46, 12.35], [-11.04, 9.98, 13.55], [-6.31, 11.88, 13.82], [-9.47, 9.39, 15.37], [-4.73, 12.48, 15.64], [-6.31, 10.96, 16.83], [-4.73, 13.46, 17.92], [-6.31, 14.96, 19.14], [-4.72, 11.87, 19.39], [-11.06, 9.35, 20.97], [-3.14, 12.48, 21.19], [-4.78, 11.04, 22.46], [-1.58, 8.58, 6.74], [-3.16, 9.96, 8.09], [-1.58, 6.9, 8.14], [-1.58, 9.39, 9.82], [-3.16, 7.48, 10.05], [-1.58, 6.0, 11.26], [-3.16, 8.47, 12.35], [-1.58, 9.98, 13.55], [-3.16, 6.89, 13.82], [0.0, 9.39, 15.37], [-1.58, 7.48, 15.64], [-3.16, 5.97, 16.83], [-1.57, 8.49, 17.93], [-3.14, 9.98, 19.16], [-1.57, 6.91, 19.39], [-1.55, 9.38, 20.99], [0.01, 7.49, 21.18], [-1.57, 6.08, 22.37], [-7.9, 8.58, 6.74], [-9.47, 9.96, 8.09], [-7.89, 6.9, 8.14], [-7.89, 9.39, 9.82], [-3.16, 12.47, 10.05], [-1.58, 10.99, 11.26], [-9.47, 8.47, 12.35], [-7.89, 9.98, 13.55], [-3.16, 11.88, 13.82], [-6.31, 9.39, 15.37], [-7.89, 7.48, 15.64], [-3.16, 10.96, 16.83], [-7.88, 8.48, 17.93], [-9.47, 9.96, 19.14], [-7.88, 6.91, 19.4], [-7.88, 9.37, 20.97], [-6.28, 7.52, 21.19], [-1.55, 11.03, 22.36], [1.57, 3.59, 6.74], [-0.0, 4.97, 8.09], [1.57, 1.91, 8.14], [1.57, 4.4, 9.82], [-0.0, 2.49, 10.05], [-11.05, 10.99, 11.26], [0.0, 3.48, 12.35], [1.58, 4.99, 13.55], [0.0, 1.9, 13.82], [3.16, 4.4, 15.37], [1.58, 2.49, 15.64], [0.0, 0.98, 16.83], [1.58, 3.49, 17.92], [0.01, 4.99, 19.15], [1.57, 1.89, 19.36], [1.6, 4.38, 20.98], [-9.47, 12.46, 21.12], [-11.04, 11.03, 22.34], [1.57, 8.58, 6.74], [-0.0, 9.96, 8.09], [1.57, 6.9, 8.14], [-4.74, 4.4, 9.82], [-0.0, 7.48, 10.05], [1.57, 6.0, 11.26], [0.0, 8.47, 12.35], [-4.73, 4.99, 13.55], [0.0, 6.89, 13.82], [-3.16, 4.4, 15.37], [1.58, 7.48, 15.64], [0.0, 5.97, 16.83], [1.58, 8.48, 17.93], [-6.3, 4.99, 19.16], [1.58, 6.89, 19.38], [-4.73, 4.38, 20.98], [-3.13, 2.5, 21.17], [1.6, 6.06, 22.36], [-1.58, 3.59, 6.74], [-3.16, 4.97, 8.09], [-1.58, 1.91, 8.14], [-1.58, 4.4, 9.82], [3.15, 7.48, 10.05], [4.73, 6.0, 11.26], [-3.16, 3.48, 12.35], [-1.58, 4.99, 13.55], [3.16, 6.89, 13.82], [0.0, 4.4, 15.37], [-1.58, 2.49, 15.64], [3.16, 5.97, 16.83], [-1.58, 3.49, 17.92], [-3.15, 4.99, 19.15], [-1.58, 1.9, 19.37], [-1.57, 4.42, 20.93], [-0.01, 2.49, 21.17], [4.75, 6.0, 22.33], [-7.4, 7.84, 34.35], [-8.58, 9.4, 32.31], [-7.39, 7.84, 30.29], [-8.57, 9.38, 28.18], [-7.45, 7.84, 26.08], [-8.62, 9.41, 24.11], [-4.63, 7.53, 34.35], [-5.82, 9.09, 32.31], [-4.63, 7.53, 30.29], [-5.84, 9.08, 28.15], [-4.67, 7.56, 26.06], [-5.87, 9.08, 23.92], [-4.24, 10.33, 34.35], [-5.42, 11.9, 32.31], [-4.24, 10.34, 30.29], [-5.39, 11.84, 28.25], [-4.26, 10.31, 26.09], [-6.35, 12.41, 23.92], [-1.48, 10.02, 34.35], [-2.66, 11.58, 32.31], [-1.48, 10.03, 30.29], [-2.65, 11.55, 28.21], [-1.52, 10.03, 26.09], [-3.07, 11.78, 24.06], [-5.03, 4.72, 34.35], [-6.21, 6.28, 32.31], [-5.03, 4.72, 30.29], [-6.22, 6.29, 28.18], [-5.06, 4.74, 26.16], [-6.29, 6.33, 24.16], [-2.27, 4.41, 34.35], [-3.45, 5.97, 32.31], [-2.27, 4.41, 30.29], [-3.45, 5.98, 28.17], [-2.25, 4.34, 26.18], [-3.37, 5.89, 24.28], [0.49, 4.1, 34.35], [-0.69, 5.66, 32.31], [0.49, 4.1, 30.29], [-0.71, 5.69, 28.24], [0.53, 4.08, 26.42], [-0.54, 5.6, 24.48], [-1.87, 7.22, 34.35], [-3.06, 8.78, 32.31], [-1.87, 7.22, 30.29], [-3.09, 8.8, 28.17], [-1.9, 7.28, 26.15], [-3.09, 8.73, 23.95], [0.89, 6.9, 34.35], [-0.3, 8.47, 32.31], [0.89, 6.91, 30.29], [-0.34, 8.52, 28.21], [0.88, 6.96, 26.27], [-0.32, 8.49, 23.99], [3.65, 6.59, 34.35], [-3.85, 3.16, 32.31], [3.65, 6.59, 30.29], [-3.87, 3.21, 28.23], [3.64, 6.63, 26.2], [2.31, 8.04, 24.17], [0.1, 1.29, 34.35], [-1.09, 2.85, 32.31], [0.1, 1.29, 30.29], [-1.1, 2.86, 28.27], [0.08, 1.35, 26.22], [-1.68, 3.53, 23.28], [-9.76, 10.96, 34.35], [1.68, 2.54, 32.31], [-9.76, 10.96, 30.29], [1.7, 2.5, 28.3], [-9.72, 11.01, 26.15], [0.71, 2.84, 23.99], [3.25, 3.79, 34.35], [2.07, 5.35, 32.31], [3.26, 3.79, 30.29], [2.09, 5.38, 28.29], [3.3, 3.75, 26.43], [2.13, 5.11, 24.47], [-6.61, 13.45, 34.35], [4.83, 5.03, 32.31], [-6.61, 13.46, 30.29], [4.85, 5.05, 28.3], [-6.58, 13.42, 26.39], [4.88, 4.91, 24.42], [-10.16, 8.15, 34.35], [-11.34, 9.71, 32.31], [-10.16, 8.15, 30.29], [-11.32, 9.71, 28.24], [-10.19, 8.12, 26.24], [-11.32, 9.75, 24.35], [-7.0, 10.65, 34.35], [-8.19, 12.21, 32.31], [-7.0, 10.65, 30.29], [-8.14, 12.14, 28.28], [-6.97, 10.66, 26.06], [3.4, 2.69, 23.9]], "largest_force_eV_per_A": 0.035}, "notes_on_the_results": {"warnings": ["The joined cell has rearranged, moving an atom of Al in Al by 1.3 Å, and another search could end elsewhere."]}, "run_times": ["structure search with the learned potential PET-MAD and D3 (240 atoms): 375 s on 16 vCPUs (AMD EPYC).", "r²SCAN+rVV10 relaxation of a slab in our DFT code, 3 runs (96 to 240 atoms): 35 to 330 s each on 16 vCPUs (AMD EPYC).", "r²SCAN+rVV10 single point of a slab in our DFT code, 3 runs (96 to 240 atoms): 26 to 286 s each on 16 vCPUs (AMD EPYC)."]}